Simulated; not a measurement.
{"formula": "C6H4BrClO", "space_group": "P2_1/c", "property": "orbital make-up of the electronic states", "method": {"name": "r²SCAN+rVV10, with Löwdin's projections of the states", "program": "our DFT code", "known_error": "In our tests on 61 crystals, our DFT code and VASP agreed within 0.05 eV on a centre and 1 point on a share nine times in ten, but another choice of orbitals often changes a share by 10 to 60% of itself, and typically moves a centre by 0.1 eV, or by 0.3 for an early metal's d and 0.7 for a metal's p."}, "notes": ["Our DFT code projects the states on free atoms' orbitals, made orthogonal by Löwdin's method, and our own script averages over energy, so counts and shares are approximate.", "A shell's centre is the mean energy of the middle 80% of its filled states, over all its element's atoms, and its marks are the means around their 10% and 90% points. Its count includes its share of the bonds, so a formally empty shell has one too.", "Energies are from the valence-band top, and states are counted down to −12 eV. A shell may have gaps between its marks, so its centre is a mean and needn't be a level. Weight in a distant band can pull a mark far out, and the centre too.", "The shares of the highest filled and the lowest empty state are means over any states that are degenerate with them. Those within 0.3 eV can differ, since a flatter band nearby can outweigh that state.", "The rest of the states lies in shells that aren't named, such as most elements' outer s, or in no orbital, as between the atoms.", "These states are calculated without spin–orbit coupling, which would split Br 4p.", "The remaining notes are on the crystal's structure and ground state.", "In a crystal of molecules, the gap in r²SCAN+rVV10 was typically 35 to 45% narrower than by G₀W₀ in our tests."], "caution": "Some of these results are doubtful; see the notes after them.", "structure": {"cell": {"a": 11.375, "b": 3.997, "c": 15.197, "beta": 108.66}, "sites": [["C", "4e", 0.1363, 0.105, 0.1339], ["C", "4e", 0.1617, 0.5149, 0.7239], ["C", "4e", 0.2215, 0.0504, 0.0873], ["C", "4e", 0.2706, 0.6882, 0.7678], ["C", "4e", 0.3313, 0.6234, 0.6302], ["C", "4e", 0.3545, 0.7419, 0.7203], ["H", "4e", 0.0208, 0.2163, 0.2454], ["H", "4e", 0.0511, 0.24, 0.1002], ["H", "4e", 0.2895, 0.722, 0.3383], ["H", "4e", 0.4394, 0.6223, 0.2534], ["O", "4e", 0.0791, 0.0304, 0.2719], ["Br", "4e", 0.1829, 0.2169, 0.965], ["Cl", "4e", 0.4399, 0.6946, 0.5748]], "relaxed_in": "r²SCAN+rVV10", "starting_structure": "a measured one from the Crystallography Open Database"}, "values": {"filled_shells": {"C 2p": {"electrons_per_atom": 2.7, "centre_eV": -5.08, "lower_mark_eV": -9.7, "upper_mark_eV": -0.9}, "H 1s": {"electrons_per_atom": 0.6, "centre_eV": -6.46, "lower_mark_eV": -10.4, "upper_mark_eV": -3.7}, "O 2p": {"electrons_per_atom": 4.6, "centre_eV": -5.55, "lower_mark_eV": -9.9, "upper_mark_eV": -2.1}, "Br 4p": {"electrons_per_atom": 5.0, "centre_eV": -2.54, "lower_mark_eV": -5.7, "upper_mark_eV": -1.0}, "Cl 3p": {"electrons_per_atom": 5.0, "centre_eV": -3.27, "lower_mark_eV": -6.7, "upper_mark_eV": -1.3}}, "shares_within_0.3_eV_of_the_valence_band_top_percent": {"C 2p": 61, "Cl 3p": 18, "O 2p": 11, "Br 4p": 9, "the rest": 1}, "shares_within_0.3_eV_of_the_conduction_band_bottom_percent": {"C 2p": 86, "Br 4p": 3, "H 1s": 1, "Cl 3p": 1, "the rest": 10}, "shares_of_the_highest_filled_state_percent": {"C 2p": 60, "Cl 3p": 18, "O 2p": 12, "Br 4p": 8, "the rest": 1}, "shares_of_the_lowest_empty_state_percent": {"C 2p": 89, "Br 4p": 1, "the rest": 9}}, "ground_state": {"method": "r²SCAN+rVV10", "program": "our DFT code", "energy_above_hull_meV_per_atom": 246, "magnetic_order": "none"}, "notes_on_the_results": {"notes": ["What a shell has below the lowest energy that is counted, as in the 2s bands of N, O and F, is left out, so its count can be short. That limit may run through a band here, so the marks and centres of H 1s may depend on it."]}, "run_times": {"this_property": ["Our DFT code, r²SCAN+rVV10 single point with density of states (52 atoms, 63 k-points, 336-point k-mesh for the density of states): 2.3 min on 16 vCPUs (Intel Xeon)."]}}